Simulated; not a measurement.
{"formula": "LiB3O5", "space_group": "Pna2_1", "property": "relaxed structure and ground state", "method": {"name": "MS2", "program": "VASP 6.6.1", "in_general": "The crystal is relaxed with density functional theory in VASP, a plane-wave PAW code, using MS2, a meta-GGA functional, with spin. DFT starts from a learned potential's guess (PET-MAD or PET-OMat) where that lies near the starting structure, and from the starting structure too where the guess goes far. A few collinear magnetic orders are tried wherever a moment survives, and the relaxation keeps the starting symmetry unless such an order lowers it. All this is at 0 K, for perfectly ordered crystals, without zero-point energy, spin–orbit coupling, a Hubbard U or long-range dispersion forces. VASP gives the energies, forces and stresses, and our own optimiser moves the atoms and the cell, with the stress corrected for the finite cutoff. In our tests, runs on one structure settled in states up to 0.17 eV per atom apart, and volumes were up to 8% too small."}, "structure": {"cell": {"a": 8.369, "b": 7.325, "c": 5.188}, "sites": [["Li", "4a", 0.0811, 0.0686, 0], ["B", "4a", 0.009, 0.6645, 0.1342], ["B", "4a", 0.158, 0.7478, 0.758], ["B", "4a", 0.1941, 0.4416, 0.9391], ["O", "4a", 0.0585, 0.7987, 0.9604], ["O", "4a", 0.0838, 0.5021, 0.139], ["O", "4a", 0.1162, 0.2927, 0.7916], ["O", "4a", 0.1608, 0.8734, 0.5634], ["O", "4a", 0.241, 0.589, 0.758]], "relaxed_in": "MS2", "starting_structure": "a measured one from the Crystallography Open Database", "before_relaxation": {"space_group": "Pna2_1", "cell": {"a": 8.444, "b": 7.378, "c": 5.142}, "sites": [["Li", "4a", 0.0872, 0.0667, 0], ["B", "4a", 0.0097, 0.6643, 0.1448], ["B", "4a", 0.1571, 0.7485, 0.7651], ["B", "4a", 0.1943, 0.4432, 0.9481], ["O", "4a", 0.0581, 0.7978, 0.9694], ["O", "4a", 0.0865, 0.5044, 0.152], ["O", "4a", 0.1161, 0.2954, 0.8008], ["O", "4a", 0.1613, 0.8748, 0.5707], ["O", "4a", 0.2388, 0.5903, 0.7646]]}}, "values": {"volume_Å3_per_atom": 8.84, "density_g_per_cm3": 2.49, "formation_energy_eV_per_atom": -2.466, "band_gap_eV": 6.91, "least_direct_gap_eV": 6.91, "magnetic_order": "none"}, "measured": ["Measured at 293 K: a = 8.444 Å, b = 7.378 Å and c = 5.142 Å (Acta Crystallographica B, 1997; COD 2101954). The relaxed volume is 0.7% smaller. In the measured cell, the relaxed fractional coordinates put every atom within 0.07 Å of its measured place."], "notes_on_the_results": {"notes": ["Relaxed LiB₃O₅: space group Pna2_1, 36 atoms in the primitive cell, 8.84 Å³ per atom, 2.49 g/cm³", "Neighbours: Li has 4 O at 1.99 to 2.09 Å [LiO₄, with angles of 93 to 141°; 2 more O at 2.76 to 2.83 Å]. B1 and B2 have 3 O at 1.34 to 1.40 Å. B3 has 4 O (2 at 1.46 and 2 at 1.48 Å). O1, O3, O4 and O5 have 2 B at 1.35 to 1.48 Å (118 to 125° apart) and 1 Li at 1.99 to 2.09 Å. O2 has 2 B at 1.34 and 1.46 Å (123° apart). The shortest Li–Li distance is 3.10 Å.", "Formation energy: −2.466 eV per atom, from bcc Li (space group Im-3m), α-rhombohedral B (space group R-3m) and O₂ molecules.", "Magnetism: no moments survive from a start with parallel spins.", "Band gap (MS2): 6.91 eV, direct, at Γ."]}, "run_times": {"this_calculation": ["The learned potential PET-MAD, first guess at the structure, which DFT may not use (36 atoms): 16 s on 4 vCPUs (Intel Xeon).", "VASP, MS2 single point (36 atoms, 16 k-points, spin-polarised, light settings): 6.8 min on 4 vCPUs (Intel Xeon).", "VASP, MS2 single point (36 atoms, 60 k-points): 2.7 min on 16 vCPUs (AMD EPYC).", "The learned potential PET-OMat, finite-difference Hessian to precondition DFT's relaxation (36 atoms): 11 s on 4 vCPUs (Intel Xeon).", "VASP, MS2 relaxation (36 atoms, 16 k-points, 5 steps): 10 min on 16 vCPUs (AMD EPYC).", "VASP, MS2 single point with band energies (36 atoms, 36 k-points, bands at 73 k-points): 9.6 min on 16 vCPUs (AMD EPYC).", "Together these used 6.5 vCPU-hours."]}}